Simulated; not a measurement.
{"formula": "Ta2NbFe9", "space_group": "R-3m", "property": "Bader charges", "method": {"name": "r²SCAN, with Bader's analysis of the density", "program": "our DFT code", "known_error": "In our tests on over 100 crystals, our DFT code's and VASP's mean charges of an element differed by 0.01 e in the median, and by about 0.3 e at most, in perchlorates, where our DFT code's match a calculation with all the electrons."}, "notes": ["Sites are numbered by element in the order of the structure's list, and are given only where an element's atoms differ by 0.05 e or more.", "A Bader charge is not an oxidation state: in a salt it's usually smaller, and in an alloy it also counts how the atoms share the space.", "Our own script averages the atoms' charges, and gives any maximum of the density on a bond between two like atoms of a non-metal or metalloid to those atoms.", "Electrons between the atoms, as in an electride, count as an atom's unless the density has a maximum there.", "The values leave out spin–orbit coupling.", "The remaining notes are on the crystal's structure and ground state.", "r²SCAN puts the magnetic metals Cr, Fe and Co too low in energy beside many of their compounds, so one that has been made can seem unstable, most of all where that element is among its competing phases.", "r²SCAN can give a metal moments that are too large, or that the real one lacks, and can choose the wrong order."], "structure": {"cell": {"a": 4.806, "c": 23.65}, "sites": [["Ta", "6c", 0, 0, 0.142], ["Nb", "3a", 0, 0, 0], ["Fe", "3b", 0, 0, 0.5], ["Fe", "6c", 0, 0, 0.3329], ["Fe", "18h", 0.1649, 0.8351, 0.248]], "relaxed_in": "r²SCAN", "starting_structure": "a calculated one from the Alexandria database"}, "values": {"mean_charges_e": {"Ta": 0.97, "Nb": 1.13, "Fe": -0.34}, "charges_of_unlike_sites_e": {"Fe1": -0.38, "Fe2": -0.28, "Fe3": -0.35}, "mean_basin_volumes_Å3": {"Ta": 14.9, "Nb": 15.4, "Fe": 12.5}}, "ground_state": {"method": "r²SCAN", "program": "our DFT code", "energy_above_hull_meV_per_atom": 85, "magnetic_order": "ferrimagnetic"}, "run_times": {"this_property": ["Our DFT code, r²SCAN single point with Bader charges (12 atoms, 784 k-points, spin-polarised): 44 s on 16 vCPUs (AMD EPYC)."]}}